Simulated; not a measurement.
{"material": "amorphous Ti₉₁Bi₉ oxide", "nominal_atomic_percent": {"Bi": 3.05, "O": 66.16, "Ti": 30.8}, "how_its_cells_were_made": "The learned potential PET-MAD-S 1.6 cooled 6 melts of about 100 atoms (starting temperature 2700 to 3300 K) at 60 to 72 K/ps, with its pressure corrected to DFT's, to 45% of their starting temperature, and then to 300 K in a few ps. VASP, in r²SCAN+rVV10 without spin, then relaxed each glass's atoms and volume at 0 K. Springs kept the hot anions from pairing. So fast a quench leaves more disorder than a real glass has, and the composition may really crystallise or unmix.", "cell": "Number 2 of 6. One cell's values scatter about the glass's.", "atoms_in_the_cell": {"Bi": 2, "O": 65, "Ti": 31}, "structure": {"method": "A learned potential's quench, last relaxed in r²SCAN+rVV10 by our DFT code.", "cubic_cell_side_angstrom": 10.409, "positions_angstrom": {"Bi": [[2.8, 0.27, 8.09], [7.81, 4.03, 2.33]], "O": [[3.31, 2.97, 3.0], [10.27, 4.22, 8.46], [5.78, 5.31, 6.5], [4.17, 6.36, 7.98], [1.03, 1.7, 5.55], [2.99, 2.2, 0.62], [8.06, 2.69, 9.3], [9.99, 10.3, 4.14], [3.51, 4.0, 6.66], [5.14, 9.91, 9.83], [1.92, 2.45, 8.3], [1.8, 3.75, 4.56], [4.01, 6.86, 0.03], [9.82, 7.39, 7.59], [4.47, 4.92, 4.54], [2.29, 8.48, 9.1], [7.15, 4.6, 4.54], [1.94, 6.28, 7.34], [5.84, 2.02, 0.29], [3.53, 6.88, 2.77], [2.32, 9.93, 0.79], [0.11, 7.74, 4.77], [9.16, 2.71, 6.45], [7.13, 1.84, 5.0], [8.97, 6.04, 2.44], [4.67, 2.17, 4.99], [10.29, 9.6, 9.58], [5.27, 4.06, 9.11], [6.24, 6.73, 3.11], [0.01, 4.4, 0.7], [4.66, 7.35, 5.45], [10.23, 0.23, 1.54], [8.52, 9.98, 6.08], [4.26, 4.68, 1.67], [2.2, 6.23, 4.95], [0.57, 1.86, 10.4], [10.12, 5.01, 5.76], [5.5, 9.9, 4.59], [1.07, 6.75, 10.27], [7.72, 10.4, 0.11], [8.38, 8.52, 2.93], [6.76, 3.06, 7.14], [6.37, 7.36, 8.87], [7.81, 5.43, 8.25], [8.67, 2.13, 1.3], [4.4, 1.81, 8.29], [6.64, 0.65, 7.87], [3.05, 0.4, 5.84], [1.38, 5.56, 2.67], [7.98, 8.91, 8.31], [0.81, 7.97, 2.0], [2.52, 8.91, 4.39], [9.52, 2.7, 3.63], [2.5, 4.63, 9.53], [1.97, 0.92, 3.34], [0.86, 9.64, 6.74], [4.8, 0.72, 2.18], [6.15, 8.44, 1.33], [8.84, 7.26, 0.16], [7.3, 0.43, 2.71], [5.95, 2.9, 2.86], [4.58, 9.28, 7.3], [9.28, 0.87, 8.17], [7.67, 7.43, 5.4], [6.65, 5.78, 0.91]], "Ti": [[1.2, 10.23, 4.99], [8.36, 7.18, 8.81], [2.65, 6.68, 9.17], [3.61, 5.84, 6.2], [1.91, 7.41, 3.4], [6.11, 2.24, 8.91], [2.76, 2.13, 4.62], [7.68, 7.28, 1.7], [0.03, 3.23, 5.12], [9.2, 1.02, 10.2], [4.55, 2.75, 1.5], [0.13, 6.03, 1.42], [9.09, 1.0, 2.72], [4.18, 9.17, 5.43], [6.03, 9.28, 8.45], [8.62, 3.76, 7.94], [6.31, 6.39, 4.84], [0.49, 6.52, 6.22], [8.88, 8.62, 4.61], [5.93, 3.54, 5.45], [5.85, 1.13, 3.69], [5.84, 5.64, 8.33], [4.95, 6.44, 1.48], [1.09, 8.67, 0.18], [6.11, 10.24, 1.03], [0.96, 3.56, 9.72], [9.7, 9.57, 7.75], [3.07, 4.8, 3.32], [1.74, 1.06, 1.41], [3.43, 3.45, 8.35], [7.89, 1.23, 6.58]]}}, "density": {"method": "The volume that VASP's r²SCAN+rVV10 gave after the learned potential's quench.", "known_error": "It was 4% from the measured density (root mean square) in 45 oxide glasses and dense films.", "g_per_cm3": 4.33}, "thermal_conductivity": {"method": "Calculated by the harmonic theory of Allen and Feldman, in r²SCAN+rVV10 without spin, by our plane-wave PAW DFT code. That relaxed the cell's atoms again at its volume, to 0.003 eV/Å, and found its force constants by perturbation theory, at 500 eV and Γ. They were interpolated to 4×4×4 wavevectors, with the long-ranged forces of the Born charges. A mode's diffusivity sums its couplings to the others by the heat flux, and we gave that sum's delta function a Gaussian's standard deviation of 1.2 meV, which is four spacings of the lower half of the modes. The modes have Bose–Einstein statistics, and the structure is frozen at every temperature. Anharmonicity, the long free paths of sound waves, any electrons' heat and a film's interfaces are left out.", "known_error": "It usually reads low, and it failed its check on films. For about 55 bulk oxide glasses at room temperature, it gave a median 0.8 of the measured value, and 0.65 to 1.1 for eight in ten. About a quarter of those were measured as diffusivities, which we multiplied by our own heat capacities. For 19 oxide and nitride films the median was 0.8 too, but that range was 0.5 to 1.6, and it predicted the changes between one laboratory's films no better than assuming none. In–Zn and In–Ga–Zn oxides read 0.45 to 0.75, and no oxide of Hf or Zr could be checked. Other temperatures are nearly unchecked, and the cold values can be much lower still, as Si₃N₄'s was at 100 K.", "at_300_k_w_per_m_k": 1.14, "along_x_y_and_z_at_300_k_w_per_m_k": [1.14, 1.14, 1.14], "by_temperature_w_per_m_k": {"100 K": 0.494, "150 K": 0.74, "200 K": 0.919, "250 K": 1.05, "300 K": 1.14, "400 K": 1.25, "500 K": 1.32, "600 K": 1.36}}, "dielectric_response": {"method": "Perturbation theory in r²SCAN+rVV10 by our DFT code, on a shifted 2×2×2 mesh, with the ions' part from the harmonic modes at Γ. One soft mode can dominate that part in a cell.", "known_error": "These weren't themselves checked against measurements. In 356 oxide cells both constants were a median 2% above those of a method in VASP, whose static constant erred by about 25% against measured oxides. That one was 1.6 to 1.8 times too high for five of nine films with much La or Zr, and only 0.4 to 0.6 of the four highest measured constants, those of Nb₂O₅, SrTa₂O₆, LaLuO₃ and a bismuth borate.", "electronic_dielectric_constant": 5.73, "static_dielectric_constant": 34.1, "mean_born_charges_e": {"Bi": 4.99, "O": -2.72, "Ti": 5.38}}, "run_times": ["r²SCAN+rVV10 relaxation, perturbation theory with a field and Allen–Feldman sums in our DFT code (98 atoms): 503 s on 16 vCPUs (AMD EPYC)."]}